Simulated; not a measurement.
{"formula": "SmOCl", "space_group": "P4/nmm", "property": "shifts of the vibrations at Γ with pressure", "method": {"name": "harmonic modes at Γ, from force constants by perturbation theory in r²SCAN, in cells with 2% less and more volume, with the shape and atoms relaxed", "program": "Our DFT code, with our own scripts for the modes and their slopes", "known_error": "In our tests on 14 insulators without moments, half of 62 measured slopes, all under 10 cm⁻¹ per GPa, were met within 0.4, and nine in ten within 1.1."}, "notes": ["A Grüneisen parameter is −d ln ν/d ln V, and a slope is that times the frequency over the bulk modulus, both at zero pressure and 0 K.", "In our tests, two codes' Grüneisen parameters differed by up to 0.15 for lines above 170 cm⁻¹, and mostly by up to 0.4 for those from 90 to 150, and none under 90 was compared. For a line near 90 cm⁻¹ that pressure softens fast, they were −5.9 and −4.4.", "Polar modes are taken at their transverse frequencies.", "Our tests of these vibrations against measurement had no crystal with a partly filled 4f shell in the core.", "The remaining notes are on the crystal's structure and ground state.", "Sm is calculated as trivalent, with its 4f electrons held in the core, so their moment and levels are left out. Its PAW file is pslibrary's, regenerated with an added f projector that was set by agreement with VASP.", "Sm's empty 4f level may really lie below the conduction band, and narrow the gap.", "The gap in r²SCAN is usually too narrow, unless a real 4f level lies inside it."], "caution": "The crystal's structure or ground state is in some doubt; see the notes after the results.", "values": {"highest_mode_slope_cm-1_per_GPa": 5.0, "highest_mode_gruneisen_parameter": 0.83, "least_gruneisen_parameter_of_modes_from_50_cm-1": 0.58, "modes": [{"frequency_cm-1": 106, "symmetry": "Eu", "allowed_in": "infrared", "gruneisen_parameter": 3.7, "slope_cm-1_per_GPa": 4.7, "kinetic_energy_and_motion": "Cl 82%, Sm 18%"}, {"frequency_cm-1": 120, "symmetry": "Eg", "allowed_in": "Raman", "gruneisen_parameter": 1.0, "slope_cm-1_per_GPa": 1.4, "kinetic_energy_and_motion": "Sm 99%"}, {"frequency_cm-1": 158, "symmetry": "A2u", "allowed_in": "infrared", "gruneisen_parameter": 4.0, "slope_cm-1_per_GPa": 7.7, "kinetic_energy_and_motion": "Cl 79%, Sm 21%"}, {"frequency_cm-1": 182, "symmetry": "A1g", "allowed_in": "Raman", "gruneisen_parameter": 2.15, "slope_cm-1_per_GPa": 4.7, "kinetic_energy_and_motion": "Sm 85%"}, {"frequency_cm-1": 189, "symmetry": "Eg", "allowed_in": "Raman", "gruneisen_parameter": 2.37, "slope_cm-1_per_GPa": 5.4, "kinetic_energy_and_motion": "Cl 100%"}, {"frequency_cm-1": 224, "symmetry": "A1g", "allowed_in": "Raman", "gruneisen_parameter": 1.41, "slope_cm-1_per_GPa": 3.8, "kinetic_energy_and_motion": "Cl 85%"}, {"frequency_cm-1": 358, "symmetry": "Eu", "allowed_in": "infrared", "gruneisen_parameter": 1.23, "slope_cm-1_per_GPa": 5.3, "kinetic_energy_and_motion": "O 92%; stretches Sm–O"}, {"frequency_cm-1": 379, "symmetry": "B1g", "allowed_in": "Raman", "gruneisen_parameter": 0.79, "slope_cm-1_per_GPa": 3.6, "kinetic_energy_and_motion": "O 100%; stretches Sm–O"}, {"frequency_cm-1": 497, "symmetry": "A2u", "allowed_in": "infrared", "gruneisen_parameter": 0.58, "slope_cm-1_per_GPa": 3.5, "kinetic_energy_and_motion": "O 92%; stretches Sm–O"}, {"frequency_cm-1": 501, "symmetry": "Eg", "allowed_in": "Raman", "gruneisen_parameter": 0.83, "slope_cm-1_per_GPa": 5.0, "kinetic_energy_and_motion": "O 100%; stretches Sm–O"}], "bulk_modulus_GPa": 83, "percent_change_of_axes_for_1_percent_of_volume": {"a": 0.22, "c": 0.56}}, "structure": {"origin_choice": 2, "cell": {"a": 3.985, "c": 6.743}, "sites": [["Sm", "2c", 0.25, 0.25, 0.1719], ["O", "2a", 0.75, 0.25, 0], ["Cl", "2c", 0.25, 0.25, 0.6285]], "relaxed_in": "r²SCAN", "starting_structure": "a measured one from the Crystallography Open Database"}, "ground_state": {"method": "r²SCAN", "program": "our DFT code", "energy_above_hull_meV_per_atom": 0, "magnetic_order_without_4f_moments": "none"}, "notes_on_the_results": {"notes": ["A separate calculation of its harmonic spectrum, by frozen waves, found no imaginary mode at its own wavevectors.", "The remaining notes are on the crystal's structure and ground state.", "Only estimates put some other structures of this formula higher, so one may still be lower. They rest partly on a stored DFT result in VASP's r²SCAN, shifted by a fit to the scale of our DFT code's r²SCAN, and partly on a structure that a learned potential relaxed, and DFT didn't."]}, "run_times": {"this_property": ["Our DFT code, r²SCAN relaxation in a fixed cell, 7 runs (6 atoms, 384 k-points): from 11 s (1 step) to 14 s (3 steps) on 4 vCPUs (AMD EPYC), summing to 91 s.", "Our DFT code, r²SCAN DFPT Γ-point phonons with their ground state, 3 runs (6 atoms, 96 k-points): 50 to 55 s each on 4 vCPUs (Intel Xeon), summing to 2.6 min.", "Together these used 17 vCPU-minutes."]}}